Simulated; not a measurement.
{"series": "MoO2I2* + Al* → MoO2I* + AlI*, on the clean faces of conductors", "what_changes": "the face", "about": "These values are gathered from the members' own records, and the series may have further members that aren't given here. A pair of members is compared in the methods that have both. The methods disagree on it if two put it in opposite orders, each by more than any stated margin, and it's otherwise too close to tell if one is within that margin. Signs are counted likewise. A percentage is null where the mean size is within the margin. Agreement between methods doesn't show that they're right.", "quantities": [{"quantity": "the reaction's energy, in eV", "methods_and_checks": ["Plane-wave PAW DFT. rev-vdW-DF2 made the structures and vibrations, from starts that learned potentials proposed, and r²SCAN+rVV10, optB88-vdW and RPBE are single points on those structures. optB88-vdW is close kin to rev-vdW-DF2, so their agreement shows little, and RPBE has no dispersion, so it binds large fragments too weakly. A star marks what is adsorbed. Each fragment is alone in its cell on a clean face, where a film that grows is crowded and rough. Energies are electronic, with no zero-point energy unless they say so. Against 9 binding energies of H, O and small molecules on Ru, Rh and Ir, derived from measurements, the mean absolute error was 0.33 eV (29% of the mean size) in rev-vdW-DF2, 0.49 (43%) in r²SCAN+rVV10, 0.33 (29%) in optB88-vdW and 0.29 (25%) in RPBE. In rev-vdW-DF2, all of them were too strong. RPBE's error is mostly that of NH₃ and two alkanes, which it binds too weakly or not at all. In rev-vdW-DF2, 7 differences between them of over 0.2 eV (0.61 on average) were 25% off, and 100% had the right sign. So rev-vdW-DF2 missed our pass mark (0.2 eV and 25%, with differences under 50% off and 85% right in sign). Trends between faces are barely tested. No measured case had a halogen, a precursor or a large ligand, or was on Mo or a compound. In all 26 whole reactions that were checked against tabulated enthalpies (of metal halides, carbonyls and RuO₄), all four methods put the way from the gaseous precursor to the film too far uphill, by a mean 1.6 to 1.9 eV a molecule (47% to 57% of the mean size). Their spread doesn't show this error, and how it's shared among the steps is unknown."], "members": [{"member": "Mo(110)", "note": "MoO2I* is 0.47 eV higher in rev-vdW-DF2 in the lowest pose found with no bond past the usual limit.", "rev-vdW-DF2": 0.11, "r²SCAN+rVV10": 0.23, "optB88-vdW": 0.11, "RPBE": 0.09}, {"member": "Mo(111)", "note": "MoO2I2* is 0.21 eV higher in rev-vdW-DF2 in the lowest pose found with no bond past the usual limit. MoO2I* has a pose 0.33 eV lower in rev-vdW-DF2 that counts as broken, though its Mo–I distance is only 3.57 Å, so its energy depends on where a bond is taken to end.", "rev-vdW-DF2": 0.55, "r²SCAN+rVV10": 0.63, "optB88-vdW": 0.52, "RPBE": 0.32}, {"member": "Mo(321)", "rev-vdW-DF2": 0.18, "r²SCAN+rVV10": 0.17, "optB88-vdW": 0.15, "RPBE": 0.05}], "agreement": {"margin": 0.05, "all methods but RPBE": {"on_each_member's_sign": {"agree": 3, "disagree": 0}, "on_each_pair's_order": {"agree": 2, "disagree": 1}}, "all methods": {"on_each_member's_sign": {"agree": 2, "disagree": 0, "too_close_to_tell": 1}, "on_each_pair's_order": {"agree": 2, "disagree": 1}}, "r²SCAN+rVV10 against rev-vdW-DF2": {"on_each_member's_sign": {"agree": 3, "disagree": 0}, "on_each_pair's_order": {"agree": 2, "disagree": 1}, "mean_difference": 0.0633, "mean_absolute_difference_as_percent_of_the_mean_size": 25.0, "mean_absolute_difference_in_changes_between_members_as_percent_of_their_mean_size": 29.5}, "optB88-vdW against rev-vdW-DF2": {"on_each_member's_sign": {"agree": 3, "disagree": 0}, "on_each_pair's_order": {"agree": 2, "disagree": 0, "too_close_to_tell": 1}, "mean_difference": -0.02, "mean_absolute_difference_as_percent_of_the_mean_size": 7.1, "mean_absolute_difference_in_changes_between_members_as_percent_of_their_mean_size": 6.8}, "RPBE against rev-vdW-DF2": {"on_each_member's_sign": {"agree": 2, "disagree": 0, "too_close_to_tell": 1}, "on_each_pair's_order": {"agree": 2, "disagree": 0, "too_close_to_tell": 1}, "mean_difference": -0.127, "mean_absolute_difference_as_percent_of_the_mean_size": 45.2, "mean_absolute_difference_in_changes_between_members_as_percent_of_their_mean_size": 47.7}}}, {"quantity": "the barrier, as the rise from the reactants to the highest of them, the top and the products, in eV", "methods_and_checks": ["Plane-wave PAW DFT. rev-vdW-DF2 made the structures and vibrations, from starts that learned potentials proposed, and r²SCAN+rVV10, optB88-vdW and RPBE are single points on those structures. optB88-vdW is close kin to rev-vdW-DF2, so their agreement shows little, and RPBE has no dispersion, so it binds large fragments too weakly. A star marks what is adsorbed. Each fragment is alone in its cell on a clean face, where a film that grows is crowded and rough. Energies are electronic, with no zero-point energy unless they say so. Against 15 barriers of small molecules on Ru, Rh, Ir and NiAl, derived from measurements (three are those of functionals that match molecular beams, one of them RPBE), the mean absolute error was 0.41 eV (46% of the mean size) in rev-vdW-DF2, 0.50 (55%) in r²SCAN+rVV10, 0.35 (39%) in optB88-vdW and 0.16 (18%) in RPBE. On average rev-vdW-DF2 put the 7 from the gas 0.56 eV (77%) too low, the 5 splittings on the surface 0.29 eV (31%) too low and the 3 recombinations 0.28 eV (22%) too high. In rev-vdW-DF2, 29 differences between them of over 0.2 eV (0.87 on average) were 58% off, and 86% had the right sign. So rev-vdW-DF2 missed our pass mark (0.2 eV and 25%, with differences under 50% off and 85% right in sign). RPBE met it. Trends between faces are barely tested. No measured case had a halogen, a precursor or a large ligand, or was on Mo or a silicide. In all 26 whole reactions that were checked against tabulated enthalpies (of metal halides, carbonyls and RuO₄), all four methods put the way from the gaseous precursor to the film too far uphill, by a mean 1.6 to 1.9 eV a molecule (47% to 57% of the mean size). Their spread doesn't show this error, and how it's shared among the steps is unknown."], "members": [{"member": "Mo(110)", "note": "MoO2I* is 0.47 eV higher in rev-vdW-DF2 in the lowest pose found with no bond past the usual limit.", "rev-vdW-DF2": 0.72, "r²SCAN+rVV10": 0.82, "optB88-vdW": 0.71, "RPBE": 0.7}, {"member": "Mo(111)", "note": "The Mo–I distance is already 3.64 Å in the minimum before this saddle, as such a bond is stretched in the reactant too. MoO2I2* is 0.21 eV higher in rev-vdW-DF2 in the lowest pose found with no bond past the usual limit. MoO2I* has a pose 0.33 eV lower in rev-vdW-DF2 that counts as broken, though its Mo–I distance is only 3.57 Å, so its energy depends on where a bond is taken to end. ", "rev-vdW-DF2": 1.04, "r²SCAN+rVV10": 1.16, "optB88-vdW": 1.06, "RPBE": 0.97}, {"member": "Mo(321)", "rev-vdW-DF2": 0.46, "r²SCAN+rVV10": 0.48, "optB88-vdW": 0.37, "RPBE": 0.26}], "agreement": {"margin": 0.05, "all methods but RPBE": {"on_each_member's_sign": {"agree": 3, "disagree": 0}, "on_each_pair's_order": {"agree": 3, "disagree": 0}}, "all methods": {"on_each_member's_sign": {"agree": 3, "disagree": 0}, "on_each_pair's_order": {"agree": 3, "disagree": 0}}, "r²SCAN+rVV10 against rev-vdW-DF2": {"on_each_member's_sign": {"agree": 3, "disagree": 0}, "on_each_pair's_order": {"agree": 3, "disagree": 0}, "mean_difference": 0.08, "mean_absolute_difference_as_percent_of_the_mean_size": 10.8, "mean_absolute_difference_in_changes_between_members_as_percent_of_their_mean_size": 17.2}, "optB88-vdW against rev-vdW-DF2": {"on_each_member's_sign": {"agree": 3, "disagree": 0}, "on_each_pair's_order": {"agree": 3, "disagree": 0}, "mean_difference": -0.0267, "mean_absolute_difference_as_percent_of_the_mean_size": 5.4, "mean_absolute_difference_in_changes_between_members_as_percent_of_their_mean_size": 19.0}, "RPBE against rev-vdW-DF2": {"on_each_member's_sign": {"agree": 3, "disagree": 0}, "on_each_pair's_order": {"agree": 3, "disagree": 0}, "mean_difference": -0.0967, "mean_absolute_difference_as_percent_of_the_mean_size": 13.1, "mean_absolute_difference_in_changes_between_members_as_percent_of_their_mean_size": 31.0}}}]}